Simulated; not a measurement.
{"material": "amorphous Y₂Zn₂O₅ on GaN", "family": "amorphous insulators on GaN and silicon carbide", "design": {"channel": "GaN", "host": "Zn", "guest": "Y", "share": 0.5, "nitrogen": 0}, "what": "one periodic stack of amorphous Y₂Zn₂O₅ and GaN(0001), with two interfaces", "formula": "Ga120Y26Zn26H18N120O74", "method": "Quenched from the melt with the learned potential PET-MAD, and partly relaxed in r²SCAN with the channel's inner planes held. The barriers use this stack's line-up, HSE06 edges for the channel, and dielectric-dependent PBE0 edges for the vibrating glass. The channel is two mirrored halves, whose backs are capped with hydrogen and face each other across a gap.", "check_against_measurements": {"summary": "Barriers for holes were compared with 18 photoemission values from three groups, mostly of simple oxides on GaN. A change of insulator within one group's values was 0.63 eV off, against 1.03 eV for predicting no change, but among the metal oxides alone it was hardly better than predicting no change. Barriers for electrons failed the same check (1.6 eV off, no better than no change), and oxynitrides, the interface's own dipole and the other properties are unchecked.", "properties": {"barrier for holes": {"bar": "missed, with an error in a change of 0.63 eV, where 0.5 was allowed and predicting no change gives 1.03", "least_change_taken_as_resolved": "0.65 eV"}}, "failed": {"barrier for electrons": "an error in a change of 1.63 eV, against a bar of 0.50 and 1.60 for predicting no change"}}, "known_limit": "Against 12 measured cases on GaN and SiC, ten of this method's conduction edges were within about 0.8 eV, as often high as low. MgO's was about 3 eV too low, and that of an oxide of Al and Ti 1.5 eV too high. So a change in the barrier for electrons between insulators was no better than predicting none.", "caveats": ["By our own rule, a cell is partly crystallised if its cations' strongest Bragg peak is over half a perfect crystal's. Glassy ones have 0.15 to 0.4 of it, and some lie between.", "The hybrid's gaps of these glasses can miss those of real films by about 2 eV either way. Silica's is 9.9 eV against a measured 8.9 (Afanas'ev and Stesmans, 2000), and MgO's barriers on GaN are 2.3 eV for holes and 0.1 for electrons, against a measured 1.2 and 2.8 (Supardan and colleagues, 2019)."], "against_photoemission": "This very pair wasn't compared. In the check's ZnO on GaN, the barrier for holes is 0.71 eV below one group's measured value. This design may miss by another amount.", "quench_ps": 13.8, "partly_crystallised": false, "strongest_bragg_peak_of_the_cations": 0.18, "barriers_ev": {"electrons": 0.082, "holes": 1.3}, "r2scan_gap_at_one_k_point_ev": 2.257, "largest_force_left_ev_angstrom": 0.074, "structure_from_learned_potential": {"lattice_angstrom": [[9.567, 5.524, 0.0], [-9.567, 5.524, 0.0], [0.0, 0.0, 47.303]], "sites_fractional": [["Ga", 0.9993, 0.4978, 0.5922], ["Ga", 0.1668, 0.8279, 0.5934], ["Ga", 0.004, 0.003, 0.5945], ["Ga", 0.1681, 0.3349, 0.5925], ["Ga", 0.3362, 0.6648, 0.5926], ["Ga", 0.333, 0.1636, 0.5905], ["Ga", 0.5021, 0.5023, 0.5936], ["Ga", 0.6682, 0.8349, 0.5938], ["Ga", 0.5003, 0.9979, 0.5935], ["Ga", 0.6629, 0.3297, 0.5933], ["Ga", 0.8347, 0.6709, 0.5942], ["Ga", 0.8353, 0.1687, 0.5924], ["N", 0.1671, 0.6631, 0.5794], ["N", 0.3328, 0.9955, 0.5792], ["N", 0.1665, 0.1665, 0.5793], ["N", 0.3355, 0.4985, 0.579], ["N", 0.502, 0.8337, 0.5795], ["N", 0.5003, 0.334, 0.5795], ["N", 0.6687, 0.6688, 0.5798], ["N", 0.8365, 0.001, 0.5803], ["N", 0.6666, 0.1661, 0.5797], ["N", 0.8309, 0.4996, 0.5806], ["N", 0.0029, 0.8359, 0.5804], ["N", 0.0007, 0.3334, 0.5788], ["Ga", 0.1669, 0.6664, 0.5382], ["Ga", 0.3333, 0.9988, 0.5382], ["Ga", 0.1659, 0.1664, 0.5381], ["Ga", 0.3338, 0.4997, 0.5382], ["Ga", 0.5005, 0.8335, 0.5384], ["Ga", 0.5005, 0.3342, 0.5382], ["Ga", 0.667, 0.667, 0.5386], ["Ga", 0.8339, 0.9997, 0.5387], ["Ga", 0.6664, 0.1665, 0.5384], ["Ga", 0.8328, 0.5001, 0.5388], ["Ga", 0.0005, 0.834, 0.5388], ["Ga", 0.0002, 0.3333, 0.5379], ["N", 0.0, 0.5, 0.5247], ["N", 0.1667, 0.8333, 0.5247], ["N", 0.0, 0.0, 0.5247], ["N", 0.1667, 0.3333, 0.5247], ["N", 0.3333, 0.6667, 0.5247], ["N", 0.3333, 0.1667, 0.5247], ["N", 0.5, 0.5, 0.5247], ["N", 0.6667, 0.8333, 0.5247], ["N", 0.5, 0.0, 0.5247], ["N", 0.6667, 0.3333, 0.5247], ["N", 0.8333, 0.6667, 0.5247], ["N", 0.8333, 0.1667, 0.5247], ["Ga", 0.0, 0.5, 0.4833], ["Ga", 0.1667, 0.8333, 0.4833], ["Ga", 0.0, 0.0, 0.4833], ["Ga", 0.1667, 0.3333, 0.4833], ["Ga", 0.3333, 0.6667, 0.4833], ["Ga", 0.3333, 0.1667, 0.4833], ["Ga", 0.5, 0.5, 0.4833], ["Ga", 0.6667, 0.8333, 0.4833], ["Ga", 0.5, 0.0, 0.4833], ["Ga", 0.6667, 0.3333, 0.4833], ["Ga", 0.8333, 0.6667, 0.4833], ["Ga", 0.8333, 0.1667, 0.4833], ["N", 0.1667, 0.6667, 0.4698], ["N", 0.3333, 1.0, 0.4698], ["N", 0.1667, 0.1667, 0.4698], ["N", 0.3333, 0.5, 0.4698], ["N", 0.5, 0.8333, 0.4698], ["N", 0.5, 0.3333, 0.4698], ["N", 0.6667, 0.6667, 0.4698], ["N", 0.8333, 1.0, 0.4698], ["N", 0.6667, 0.1667, 0.4698], ["N", 0.8333, 0.5, 0.4698], ["N", 0.0, 0.8333, 0.4698], ["N", 1.0, 0.3333, 0.4698], ["Ga", 0.1667, 0.6667, 0.4284], ["Ga", 0.3333, 1.0, 0.4284], ["Ga", 0.1667, 0.1667, 0.4284], ["Ga", 0.3333, 0.5, 0.4284], ["Ga", 0.5, 0.8333, 0.4284], ["Ga", 0.5, 0.3333, 0.4284], ["Ga", 0.6667, 0.6667, 0.4284], ["Ga", 0.8333, 1.0, 0.4284], ["Ga", 0.6667, 0.1667, 0.4284], ["Ga", 0.8333, 0.5, 0.4284], ["Ga", 0.0, 0.8333, 0.4284], ["Ga", 1.0, 0.3333, 0.4284], ["N", 0.0, 0.5, 0.4149], ["N", 0.1667, 0.8333, 0.4149], ["N", 0.0, 0.0, 0.4149], ["N", 0.1667, 0.3333, 0.4149], ["N", 0.3333, 0.6667, 0.4149], ["N", 0.3333, 0.1667, 0.4149], ["N", 0.5, 0.5, 0.4149], ["N", 0.6667, 0.8333, 0.4149], ["N", 0.5, 0.0, 0.4149], ["N", 0.6667, 0.3333, 0.4149], ["N", 0.8333, 0.6667, 0.4149], ["N", 0.8333, 0.1667, 0.4149], ["Ga", 0.0, 0.5, 0.3735], ["Ga", 0.1667, 0.8333, 0.3735], ["Ga", 0.0, 0.0, 0.3735], ["Ga", 0.1667, 0.3333, 0.3735], ["Ga", 0.3333, 0.6667, 0.3735], ["Ga", 0.3333, 0.1667, 0.3735], ["Ga", 0.5, 0.5, 0.3735], ["Ga", 0.6667, 0.8333, 0.3735], ["Ga", 0.5, 0.0, 0.3735], ["Ga", 0.6667, 0.3333, 0.3735], ["Ga", 0.8333, 0.6667, 0.3735], ["Ga", 0.8333, 0.1667, 0.3735], ["N", 0.1667, 0.6667, 0.36], ["N", 0.3333, 1.0, 0.36], ["N", 0.1667, 0.1667, 0.36], ["N", 0.3333, 0.5, 0.36], ["N", 0.5, 0.8333, 0.36], ["N", 0.5, 0.3333, 0.36], ["N", 0.6667, 0.6667, 0.36], ["N", 0.8333, 1.0, 0.36], ["N", 0.6667, 0.1667, 0.36], ["N", 0.8333, 0.5, 0.36], ["N", 0.0, 0.8333, 0.36], ["N", 1.0, 0.3333, 0.36], ["H", 0.3333, 1.0, 0.3384], ["H", 0.1667, 0.1667, 0.3384], ["H", 0.3333, 0.5, 0.3384], ["H", 0.5, 0.8333, 0.3384], ["H", 0.6667, 0.6667, 0.3384], ["H", 0.6667, 0.1667, 0.3384], ["H", 0.8333, 0.5, 0.3384], ["H", 0.0, 0.8333, 0.3384], ["H", 1.0, 0.3333, 0.3384], ["Ga", 0.0042, 0.5116, 0.9988], ["Ga", 0.1766, 0.8384, 0.0006], ["Ga", 0.9999, 0.9982, 0.9992], ["Ga", 0.1654, 0.3284, 0.9997], ["Ga", 0.3328, 0.6644, 0.0018], ["Ga", 0.3381, 0.1679, 0.9998], ["Ga", 0.5012, 0.5015, 0.9978], ["Ga", 0.6641, 0.835, 0.9991], ["Ga", 0.504, 0.0002, 0.0009], ["Ga", 0.6692, 0.3322, 0.0], ["Ga", 0.8318, 0.6699, 0.0006], ["Ga", 0.8373, 0.1742, 0.9992], ["N", 0.1694, 0.6698, 0.0146], ["N", 0.3397, 0.0046, 0.0144], ["N", 0.1674, 0.1628, 0.0134], ["N", 0.3343, 0.4959, 0.0131], ["N", 0.5002, 0.8323, 0.0143], ["N", 0.5039, 0.3375, 0.0125], ["N", 0.6641, 0.6686, 0.0131], ["N", 0.8339, 0.0029, 0.0123], ["N", 0.6704, 0.1686, 0.0138], ["N", 0.8322, 0.502, 0.0133], ["N", 0.0033, 0.8338, 0.0129], ["N", 0.0036, 0.3408, 0.0125], ["Ga", 0.1666, 0.6667, 0.0552], ["Ga", 0.3342, 0.0007, 0.0551], ["Ga", 0.1669, 0.1659, 0.0546], ["Ga", 0.3339, 0.499, 0.0545], ["Ga", 0.5004, 0.8333, 0.0551], ["Ga", 0.5007, 0.3344, 0.0543], ["Ga", 0.6658, 0.6666, 0.0545], ["Ga", 0.8334, 0.0004, 0.0542], ["Ga", 0.6674, 0.1671, 0.0549], ["Ga", 0.8333, 0.5001, 0.0546], ["Ga", 0.0008, 0.8336, 0.0545], ["Ga", 0.0007, 0.3347, 0.0542], ["N", 0.0, 0.5, 0.0684], ["N", 0.1667, 0.8333, 0.0684], ["N", 0.0, 0.0, 0.0684], ["N", 0.1667, 0.3333, 0.0684], ["N", 0.3333, 0.6667, 0.0684], ["N", 0.3333, 0.1667, 0.0684], ["N", 0.5, 0.5, 0.0684], ["N", 0.6667, 0.8333, 0.0684], ["N", 0.5, 0.0, 0.0684], ["N", 0.6667, 0.3333, 0.0684], ["N", 0.8333, 0.6667, 0.0684], ["N", 0.8333, 0.1667, 0.0684], ["Ga", 0.0, 0.5, 0.1098], ["Ga", 0.1667, 0.8333, 0.1098], ["Ga", 0.0, 0.0, 0.1098], ["Ga", 0.1667, 0.3333, 0.1098], ["Ga", 0.3333, 0.6667, 0.1098], ["Ga", 0.3333, 0.1667, 0.1098], ["Ga", 0.5, 0.5, 0.1098], ["Ga", 0.6667, 0.8333, 0.1098], ["Ga", 0.5, 0.0, 0.1098], ["Ga", 0.6667, 0.3333, 0.1098], ["Ga", 0.8333, 0.6667, 0.1098], ["Ga", 0.8333, 0.1667, 0.1098], ["N", 0.1667, 0.6667, 0.1233], ["N", 0.3333, 1.0, 0.1233], ["N", 0.1667, 0.1667, 0.1233], ["N", 0.3333, 0.5, 0.1233], ["N", 0.5, 0.8333, 0.1233], ["N", 0.5, 0.3333, 0.1233], ["N", 0.6667, 0.6667, 0.1233], ["N", 0.8333, 1.0, 0.1233], ["N", 0.6667, 0.1667, 0.1233], ["N", 0.8333, 0.5, 0.1233], ["N", 0.0, 0.8333, 0.1233], ["N", 1.0, 0.3333, 0.1233], ["Ga", 0.1667, 0.6667, 0.1647], ["Ga", 0.3333, 1.0, 0.1647], ["Ga", 0.1667, 0.1667, 0.1647], ["Ga", 0.3333, 0.5, 0.1647], ["Ga", 0.5, 0.8333, 0.1647], ["Ga", 0.5, 0.3333, 0.1647], ["Ga", 0.6667, 0.6667, 0.1647], ["Ga", 0.8333, 1.0, 0.1647], ["Ga", 0.6667, 0.1667, 0.1647], ["Ga", 0.8333, 0.5, 0.1647], ["Ga", 0.0, 0.8333, 0.1647], ["Ga", 1.0, 0.3333, 0.1647], ["N", 0.0, 0.5, 0.1782], ["N", 0.1667, 0.8333, 0.1782], ["N", 0.0, 0.0, 0.1782], ["N", 0.1667, 0.3333, 0.1782], ["N", 0.3333, 0.6667, 0.1782], ["N", 0.3333, 0.1667, 0.1782], ["N", 0.5, 0.5, 0.1782], ["N", 0.6667, 0.8333, 0.1782], ["N", 0.5, 0.0, 0.1782], ["N", 0.6667, 0.3333, 0.1782], ["N", 0.8333, 0.6667, 0.1782], ["N", 0.8333, 0.1667, 0.1782], ["Ga", 0.0, 0.5, 0.2196], ["Ga", 0.1667, 0.8333, 0.2196], ["Ga", 0.0, 0.0, 0.2196], ["Ga", 0.1667, 0.3333, 0.2196], ["Ga", 0.3333, 0.6667, 0.2196], ["Ga", 0.3333, 0.1667, 0.2196], ["Ga", 0.5, 0.5, 0.2196], ["Ga", 0.6667, 0.8333, 0.2196], ["Ga", 0.5, 0.0, 0.2196], ["Ga", 0.6667, 0.3333, 0.2196], ["Ga", 0.8333, 0.6667, 0.2196], ["Ga", 0.8333, 0.1667, 0.2196], ["N", 0.1667, 0.6667, 0.2332], ["N", 0.3333, 1.0, 0.2332], ["N", 0.1667, 0.1667, 0.2332], ["N", 0.3333, 0.5, 0.2332], ["N", 0.5, 0.8333, 0.2332], ["N", 0.5, 0.3333, 0.2332], ["N", 0.6667, 0.6667, 0.2332], ["N", 0.8333, 1.0, 0.2332], ["N", 0.6667, 0.1667, 0.2332], ["N", 0.8333, 0.5, 0.2332], ["N", 0.0, 0.8333, 0.2332], ["N", 1.0, 0.3333, 0.2332], ["H", 0.3333, 1.0, 0.2547], ["H", 0.1667, 0.1667, 0.2547], ["H", 0.3333, 0.5, 0.2547], ["H", 0.5, 0.8333, 0.2547], ["H", 0.6667, 0.6667, 0.2547], ["H", 0.6667, 0.1667, 0.2547], ["H", 0.8333, 0.5, 0.2547], ["H", 0.0, 0.8333, 0.2547], ["H", 1.0, 0.3333, 0.2547], ["Zn", 0.411, 0.4146, 0.7119], ["O", 0.9147, 0.2724, 0.7335], ["Zn", 0.3707, 0.7001, 0.8286], ["O", 0.7775, 0.2794, 0.8911], ["O", 0.0981, 0.1188, 0.7179], ["O", 0.3432, 0.2894, 0.6782], ["Zn", 0.0874, 0.7286, 0.8336], ["Zn", 0.8617, 0.332, 0.8536], ["O", 0.5452, 0.609, 0.7014], ["O", 0.6897, 0.2074, 0.832], ["O", 0.6863, 0.6953, 0.8987], ["O", 0.9529, 0.5656, 0.854], ["O", 0.79, 0.0709, 0.6845], ["O", 0.9896, 0.9905, 0.9595], ["O", 0.3811, 0.1371, 0.8525], ["Y", 0.2218, 0.0657, 0.8168], ["O", 0.9559, 0.4797, 0.7749], ["O", 0.011, 0.6488, 0.6826], ["Zn", 0.1929, 0.196, 0.6489], ["O", 0.0854, 0.4242, 0.9121], ["O", 0.0841, 0.8973, 0.8468], ["Y", 0.5657, 0.3006, 0.8196], ["O", 0.4612, 0.8933, 0.7515], ["O", 0.3455, 0.6541, 0.6308], ["O", 0.8141, 0.6802, 0.9614], ["Zn", 0.0606, 0.2734, 0.8862], ["O", 0.4189, 0.0729, 0.7968], ["Y", 0.1227, 0.2993, 0.8117], ["Zn", 0.0005, 0.3201, 0.6509], ["Zn", 0.0978, 0.0043, 0.7518], ["O", 0.832, 0.5434, 0.9158], ["Y", 0.882, 0.6298, 0.7816], ["Zn", 0.2835, 0.1371, 0.7062], ["O", 0.6481, 0.3216, 0.6337], ["Zn", 0.5168, 0.6627, 0.8829], ["Y", 0.7386, 0.7246, 0.7297], ["O", 0.2676, 0.5388, 0.799], ["O", 0.3298, 0.1569, 0.6296], ["Y", 0.2972, 0.4821, 0.9357], ["O", 0.4222, 0.5604, 0.8499], ["O", 0.6722, 0.3209, 0.9594], ["O", 0.5263, 0.0562, 0.6987], ["Y", 0.3628, 0.824, 0.9372], ["Zn", 0.4796, 0.3328, 0.6475], ["O", 0.5599, 0.6438, 0.7596], ["O", 0.757, 0.3563, 0.6913], ["O", 0.0544, 0.37, 0.8507], ["O", 0.189, 0.6618, 0.738], ["O", 0.6735, 0.8427, 0.6329], ["O", 0.9908, 0.4853, 0.6316], ["O", 0.6594, 0.8427, 0.9593], ["Y", 0.5073, 0.5757, 0.8019], ["O", 0.6885, 0.5287, 0.807], ["O", 0.1722, 0.814, 0.6326], ["O", 0.1187, 0.9587, 0.906], ["O", 0.0125, 0.016, 0.6355], ["Zn", 0.3057, 0.8833, 0.7742], ["O", 0.2022, 0.85, 0.962], ["Y", 0.0157, 0.8416, 0.6628], ["Zn", 0.3307, 0.9927, 0.6466], ["Zn", 0.4596, 0.1566, 0.7582], ["Zn", 0.5039, 0.1476, 0.9453], ["O", 0.3682, 0.7272, 0.6888], ["O", 0.8021, 0.5564, 0.7375], ["Zn", 0.6575, 0.3796, 0.7221], ["O", 0.5138, 0.5105, 0.9564], ["O", 0.9179, 0.8339, 0.7647], ["Y", 0.327, 0.882, 0.7121], ["Zn", 0.1566, 0.5972, 0.7782], ["Zn", 0.6866, 0.4897, 0.9471], ["O", 0.7725, 0.9448, 0.7402], ["O", 0.5159, 0.9974, 0.9624], ["O", 0.4658, 0.285, 0.73], ["O", 0.8353, 0.172, 0.6318], ["O", 0.1293, 0.7625, 0.7935], ["O", 0.5162, 0.5089, 0.6326], ["O", 0.2673, 0.3127, 0.9034], ["O", 0.3748, 0.6672, 0.9042], ["O", 0.3275, 0.6521, 0.9632], ["O", 0.8576, 0.8349, 0.6907], ["Y", 0.8308, 0.0188, 0.9381], ["O", 0.9948, 0.5491, 0.9613], ["Y", 0.8295, 0.503, 0.6549], ["Zn", 0.0939, 0.3015, 0.7183], ["O", 0.2713, 0.431, 0.7329], ["Y", 0.5153, 0.6769, 0.6586], ["Y", 0.881, 0.3725, 0.9327], ["O", 0.3753, 0.3331, 0.8127], ["Y", 0.1822, 0.1368, 0.9358], ["O", 0.4547, 0.0548, 0.9069], ["Y", 0.2699, 0.9394, 0.8792], ["Y", 0.6588, 0.1472, 0.6617], ["Y", 0.9743, 0.4961, 0.7203], ["Y", 0.1631, 0.5838, 0.8792], ["O", 0.0737, 0.4231, 0.6856], ["Zn", 0.832, 0.9987, 0.6495], ["O", 0.1574, 0.329, 0.6312], ["O", 0.8476, 0.1912, 0.9598], ["Zn", 0.8865, 0.9958, 0.7757], ["O", 0.2326, 0.9707, 0.6823], ["O", 0.5904, 0.3848, 0.8649], ["Zn", 0.863, 0.2832, 0.773], ["O", 0.2721, 0.7701, 0.8494], ["Zn", 0.5851, 0.2036, 0.8815], ["Zn", 0.6575, 0.6942, 0.9399], ["Zn", 0.0389, 0.0113, 0.8736], ["Y", 0.1826, 0.6285, 0.6593], ["Y", 0.7777, 0.5732, 0.8755], ["O", 0.8542, 0.6833, 0.633], ["O", 0.1457, 0.1786, 0.8465], ["Y", 0.6888, 0.0787, 0.7279], ["O", 0.6568, 0.1944, 0.7642], ["O", 0.3558, 0.1714, 0.9608], ["Y", 0.397, 0.6516, 0.7337], ["O", 0.8571, 0.1334, 0.7955], ["O", 0.1699, 0.3041, 0.9614], ["O", 0.2677, 0.9989, 0.7442], ["O", 0.4982, 0.0066, 0.6325], ["O", 0.1736, 0.7453, 0.9067], ["Y", 0.0168, 0.7454, 0.9373], ["Zn", 0.9049, 0.015, 0.7068], ["Y", 0.3637, 0.3338, 0.8628], ["O", 0.55, 0.8122, 0.8123], ["O", 0.0997, 0.1124, 0.7858], ["O", 0.9531, 0.0855, 0.8988], ["Y", 0.6193, 0.0301, 0.8019]]}, "structure_after_r2scan": {"lattice_angstrom": [[9.567, 5.524, 0.0], [-9.567, 5.524, 0.0], [0.0, 0.0, 47.303]], "sites_fractional": [["Ga", 0.9984, 0.498, 0.5922], ["Ga", 0.1656, 0.828, 0.5935], ["Ga", 0.0027, 0.0032, 0.5946], ["Ga", 0.1671, 0.3354, 0.5927], ["Ga", 0.3354, 0.665, 0.5927], ["Ga", 0.3317, 0.1638, 0.5905], ["Ga", 0.5014, 0.5028, 0.5938], ["Ga", 0.6671, 0.8348, 0.5938], ["Ga", 0.4991, 0.9981, 0.5937], ["Ga", 0.6616, 0.3299, 0.5935], ["Ga", 0.8339, 0.6712, 0.5943], ["Ga", 0.8339, 0.169, 0.5926], ["N", 0.1664, 0.6635, 0.5795], ["N", 0.3318, 0.9957, 0.5793], ["N", 0.1653, 0.1668, 0.5794], ["N", 0.3348, 0.4988, 0.5791], ["N", 0.5011, 0.8341, 0.5796], ["N", 0.4994, 0.3343, 0.5796], ["N", 0.668, 0.6689, 0.5799], ["N", 0.8356, 0.0016, 0.5805], ["N", 0.6655, 0.1663, 0.5799], ["N", 0.83, 0.4998, 0.5807], ["N", 0.002, 0.8363, 0.5805], ["N", 0.9995, 0.3334, 0.5789], ["Ga", 0.167, 0.6664, 0.5383], ["Ga", 0.3332, 0.9987, 0.5382], ["Ga", 0.1657, 0.1665, 0.5382], ["Ga", 0.3338, 0.4998, 0.5382], ["Ga", 0.5004, 0.8337, 0.5385], ["Ga", 0.5004, 0.3343, 0.5383], ["Ga", 0.6669, 0.6671, 0.5387], ["Ga", 0.8338, 0.9999, 0.5388], ["Ga", 0.6663, 0.1666, 0.5384], ["Ga", 0.8326, 0.5002, 0.5388], ["Ga", 0.0004, 0.8341, 0.5389], ["Ga", 0.0001, 0.3334, 0.538], ["N", 0.0, 0.5, 0.5247], ["N", 0.1667, 0.8333, 0.5247], ["N", 0.0, 0.0, 0.5247], ["N", 0.1667, 0.3333, 0.5247], ["N", 0.3333, 0.6667, 0.5247], ["N", 0.3333, 0.1667, 0.5247], ["N", 0.5, 0.5, 0.5247], ["N", 0.6667, 0.8333, 0.5247], ["N", 0.5, 0.0, 0.5247], ["N", 0.6667, 0.3333, 0.5247], ["N", 0.8333, 0.6667, 0.5247], ["N", 0.8333, 0.1667, 0.5247], ["Ga", 0.0, 0.5, 0.4833], ["Ga", 0.1667, 0.8333, 0.4833], ["Ga", 0.0, 0.0, 0.4833], ["Ga", 0.1667, 0.3333, 0.4833], ["Ga", 0.3333, 0.6667, 0.4833], ["Ga", 0.3333, 0.1667, 0.4833], ["Ga", 0.5, 0.5, 0.4833], ["Ga", 0.6667, 0.8333, 0.4833], ["Ga", 0.5, 0.0, 0.4833], ["Ga", 0.6667, 0.3333, 0.4833], ["Ga", 0.8333, 0.6667, 0.4833], ["Ga", 0.8333, 0.1667, 0.4833], ["N", 0.1667, 0.6667, 0.4698], ["N", 0.3333, 1.0, 0.4698], ["N", 0.1667, 0.1667, 0.4698], ["N", 0.3333, 0.5, 0.4698], ["N", 0.5, 0.8333, 0.4698], ["N", 0.5, 0.3333, 0.4698], ["N", 0.6667, 0.6667, 0.4698], ["N", 0.8333, 1.0, 0.4698], ["N", 0.6667, 0.1667, 0.4698], ["N", 0.8333, 0.5, 0.4698], ["N", 0.0, 0.8333, 0.4698], ["N", 1.0, 0.3333, 0.4698], ["Ga", 0.1667, 0.6667, 0.4284], ["Ga", 0.3333, 1.0, 0.4284], ["Ga", 0.1667, 0.1667, 0.4284], ["Ga", 0.3333, 0.5, 0.4284], ["Ga", 0.5, 0.8333, 0.4284], ["Ga", 0.5, 0.3333, 0.4284], ["Ga", 0.6667, 0.6667, 0.4284], ["Ga", 0.8333, 1.0, 0.4284], ["Ga", 0.6667, 0.1667, 0.4284], ["Ga", 0.8333, 0.5, 0.4284], ["Ga", 0.0, 0.8333, 0.4284], ["Ga", 1.0, 0.3333, 0.4284], ["N", 0.0, 0.5, 0.4149], ["N", 0.1667, 0.8333, 0.4149], ["N", 0.0, 0.0, 0.4149], ["N", 0.1667, 0.3333, 0.4149], ["N", 0.3333, 0.6667, 0.4149], ["N", 0.3333, 0.1667, 0.4149], ["N", 0.5, 0.5, 0.4149], ["N", 0.6667, 0.8333, 0.4149], ["N", 0.5, 0.0, 0.4149], ["N", 0.6667, 0.3333, 0.4149], ["N", 0.8333, 0.6667, 0.4149], ["N", 0.8333, 0.1667, 0.4149], ["Ga", 0.0, 0.5, 0.3735], ["Ga", 0.1667, 0.8333, 0.3735], ["Ga", 0.0, 0.0, 0.3735], ["Ga", 0.1667, 0.3333, 0.3735], ["Ga", 0.3333, 0.6667, 0.3735], ["Ga", 0.3333, 0.1667, 0.3735], ["Ga", 0.5, 0.5, 0.3735], ["Ga", 0.6667, 0.8333, 0.3735], ["Ga", 0.5, 0.0, 0.3735], ["Ga", 0.6667, 0.3333, 0.3735], ["Ga", 0.8333, 0.6667, 0.3735], ["Ga", 0.8333, 0.1667, 0.3735], ["N", 0.1667, 0.6667, 0.36], ["N", 0.3333, 1.0, 0.36], ["N", 0.1667, 0.1667, 0.36], ["N", 0.3333, 0.5, 0.36], ["N", 0.5, 0.8333, 0.36], ["N", 0.5, 0.3333, 0.36], ["N", 0.6667, 0.6667, 0.36], ["N", 0.8333, 1.0, 0.36], ["N", 0.6667, 0.1667, 0.36], ["N", 0.8333, 0.5, 0.36], ["N", 0.0, 0.8333, 0.36], ["N", 1.0, 0.3333, 0.36], ["H", 0.3333, 1.0, 0.3384], ["H", 0.1667, 0.1667, 0.3384], ["H", 0.3333, 0.5, 0.3384], ["H", 0.5, 0.8333, 0.3384], ["H", 0.6667, 0.6667, 0.3384], ["H", 0.6667, 0.1667, 0.3384], ["H", 0.8333, 0.5, 0.3384], ["H", 0.0, 0.8333, 0.3384], ["H", 1.0, 0.3333, 0.3384], ["Ga", 0.0024, 0.5099, 0.9987], ["Ga", 0.1743, 0.837, 0.0006], ["Ga", 0.9985, 0.9975, 0.9996], ["Ga", 0.1645, 0.3276, 0.9998], ["Ga", 0.3313, 0.6632, 0.0017], ["Ga", 0.3366, 0.1667, 0.0001], ["Ga", 0.5, 0.5003, 0.998], ["Ga", 0.6629, 0.834, 0.9995], ["Ga", 0.5023, 0.9987, 0.0008], ["Ga", 0.6674, 0.3307, 0.0001], ["Ga", 0.83, 0.6682, 0.0005], ["Ga", 0.836, 0.1732, 0.9994], ["N", 0.1679, 0.6686, 0.0145], ["N", 0.3381, 0.0031, 0.0144], ["N", 0.1664, 0.162, 0.0135], ["N", 0.3334, 0.4952, 0.0131], ["N", 0.4988, 0.8312, 0.0142], ["N", 0.5026, 0.3364, 0.0127], ["N", 0.6629, 0.6677, 0.0132], ["N", 0.8328, 0.0022, 0.0125], ["N", 0.6687, 0.1672, 0.0138], ["N", 0.8307, 0.5006, 0.0133], ["N", 0.0013, 0.8325, 0.0129], ["N", 0.0026, 0.3398, 0.0126], ["Ga", 0.1664, 0.6667, 0.0551], ["Ga", 0.334, 0.0005, 0.0551], ["Ga", 0.1667, 0.1659, 0.0546], ["Ga", 0.3337, 0.499, 0.0545], ["Ga", 0.5001, 0.8332, 0.0551], ["Ga", 0.5005, 0.3343, 0.0543], ["Ga", 0.6655, 0.6666, 0.0545], ["Ga", 0.8332, 0.0004, 0.0543], ["Ga", 0.6671, 0.1669, 0.0549], ["Ga", 0.8331, 0.5, 0.0545], ["Ga", 0.0005, 0.8334, 0.0545], ["Ga", 0.0006, 0.3348, 0.0542], ["N", 0.0, 0.5, 0.0684], ["N", 0.1667, 0.8333, 0.0684], ["N", 0.0, 0.0, 0.0684], ["N", 0.1667, 0.3333, 0.0684], ["N", 0.3333, 0.6667, 0.0684], ["N", 0.3333, 0.1667, 0.0684], ["N", 0.5, 0.5, 0.0684], ["N", 0.6667, 0.8333, 0.0684], ["N", 0.5, 0.0, 0.0684], ["N", 0.6667, 0.3333, 0.0684], ["N", 0.8333, 0.6667, 0.0684], ["N", 0.8333, 0.1667, 0.0684], ["Ga", 0.0, 0.5, 0.1098], ["Ga", 0.1667, 0.8333, 0.1098], ["Ga", 0.0, 0.0, 0.1098], ["Ga", 0.1667, 0.3333, 0.1098], ["Ga", 0.3333, 0.6667, 0.1098], ["Ga", 0.3333, 0.1667, 0.1098], ["Ga", 0.5, 0.5, 0.1098], ["Ga", 0.6667, 0.8333, 0.1098], ["Ga", 0.5, 0.0, 0.1098], ["Ga", 0.6667, 0.3333, 0.1098], ["Ga", 0.8333, 0.6667, 0.1098], ["Ga", 0.8333, 0.1667, 0.1098], ["N", 0.1667, 0.6667, 0.1233], ["N", 0.3333, 1.0, 0.1233], ["N", 0.1667, 0.1667, 0.1233], ["N", 0.3333, 0.5, 0.1233], ["N", 0.5, 0.8333, 0.1233], ["N", 0.5, 0.3333, 0.1233], ["N", 0.6667, 0.6667, 0.1233], ["N", 0.8333, 1.0, 0.1233], ["N", 0.6667, 0.1667, 0.1233], ["N", 0.8333, 0.5, 0.1233], ["N", 0.0, 0.8333, 0.1233], ["N", 1.0, 0.3333, 0.1233], ["Ga", 0.1667, 0.6667, 0.1647], ["Ga", 0.3333, 1.0, 0.1647], ["Ga", 0.1667, 0.1667, 0.1647], ["Ga", 0.3333, 0.5, 0.1647], ["Ga", 0.5, 0.8333, 0.1647], ["Ga", 0.5, 0.3333, 0.1647], ["Ga", 0.6667, 0.6667, 0.1647], ["Ga", 0.8333, 1.0, 0.1647], ["Ga", 0.6667, 0.1667, 0.1647], ["Ga", 0.8333, 0.5, 0.1647], ["Ga", 0.0, 0.8333, 0.1647], ["Ga", 1.0, 0.3333, 0.1647], ["N", 0.0, 0.5, 0.1782], ["N", 0.1667, 0.8333, 0.1782], ["N", 0.0, 0.0, 0.1782], ["N", 0.1667, 0.3333, 0.1782], ["N", 0.3333, 0.6667, 0.1782], ["N", 0.3333, 0.1667, 0.1782], ["N", 0.5, 0.5, 0.1782], ["N", 0.6667, 0.8333, 0.1782], ["N", 0.5, 0.0, 0.1782], ["N", 0.6667, 0.3333, 0.1782], ["N", 0.8333, 0.6667, 0.1782], ["N", 0.8333, 0.1667, 0.1782], ["Ga", 0.0, 0.5, 0.2196], ["Ga", 0.1667, 0.8333, 0.2196], ["Ga", 0.0, 0.0, 0.2196], ["Ga", 0.1667, 0.3333, 0.2196], ["Ga", 0.3333, 0.6667, 0.2196], ["Ga", 0.3333, 0.1667, 0.2196], ["Ga", 0.5, 0.5, 0.2196], ["Ga", 0.6667, 0.8333, 0.2196], ["Ga", 0.5, 0.0, 0.2196], ["Ga", 0.6667, 0.3333, 0.2196], ["Ga", 0.8333, 0.6667, 0.2196], ["Ga", 0.8333, 0.1667, 0.2196], ["N", 0.1667, 0.6667, 0.2332], ["N", 0.3333, 1.0, 0.2332], ["N", 0.1667, 0.1667, 0.2332], ["N", 0.3333, 0.5, 0.2332], ["N", 0.5, 0.8333, 0.2332], ["N", 0.5, 0.3333, 0.2332], ["N", 0.6667, 0.6667, 0.2332], ["N", 0.8333, 1.0, 0.2332], ["N", 0.6667, 0.1667, 0.2332], ["N", 0.8333, 0.5, 0.2332], ["N", 0.0, 0.8333, 0.2332], ["N", 1.0, 0.3333, 0.2332], ["H", 0.3333, 1.0, 0.2547], ["H", 0.1667, 0.1667, 0.2547], ["H", 0.3333, 0.5, 0.2547], ["H", 0.5, 0.8333, 0.2547], ["H", 0.6667, 0.6667, 0.2547], ["H", 0.6667, 0.1667, 0.2547], ["H", 0.8333, 0.5, 0.2547], ["H", 0.0, 0.8333, 0.2547], ["H", 1.0, 0.3333, 0.2547], ["Zn", 0.4047, 0.4139, 0.7117], ["O", 0.9104, 0.2731, 0.7336], ["Zn", 0.3643, 0.6976, 0.8289], ["O", 0.7721, 0.2708, 0.8913], ["O", 0.0925, 0.1189, 0.718], ["O", 0.3395, 0.2887, 0.6781], ["Zn", 0.0802, 0.7231, 0.8338], ["Zn", 0.8553, 0.3231, 0.8538], ["O", 0.5392, 0.6098, 0.7018], ["O", 0.6766, 0.1974, 0.8336], ["O", 0.6804, 0.6904, 0.8989], ["O", 0.9471, 0.5604, 0.8546], ["O", 0.783, 0.0676, 0.6846], ["O", 0.9875, 0.9904, 0.96], ["O", 0.3743, 0.1326, 0.8522], ["Y", 0.2145, 0.06, 0.8169], ["O", 0.9498, 0.4799, 0.7746], ["O", 0.0073, 0.6489, 0.6827], ["Zn", 0.1896, 0.1955, 0.6487], ["O", 0.0815, 0.4204, 0.9123], ["O", 0.0782, 0.8926, 0.8471], ["Y", 0.5591, 0.2961, 0.8194], ["O", 0.4568, 0.8945, 0.7516], ["O", 0.3428, 0.655, 0.631], ["O", 0.8101, 0.6753, 0.9614], ["Zn", 0.0568, 0.2689, 0.8864], ["O", 0.4117, 0.0701, 0.7966], ["Y", 0.1268, 0.3009, 0.8122], ["Zn", 0.9983, 0.3209, 0.6508], ["Zn", 0.092, 0.0053, 0.752], ["O", 0.826, 0.538, 0.9153], ["Y", 0.8761, 0.6292, 0.7815], ["Zn", 0.2777, 0.1359, 0.7061], ["O", 0.6457, 0.3223, 0.6339], ["Zn", 0.5136, 0.6632, 0.8826], ["Y", 0.7323, 0.7239, 0.7301], ["O", 0.2618, 0.5379, 0.7995], ["O", 0.3266, 0.1567, 0.6296], ["Y", 0.2936, 0.4796, 0.9356], ["O", 0.4156, 0.5562, 0.8502], ["O", 0.6681, 0.3175, 0.9596], ["O", 0.5232, 0.0574, 0.6989], ["Y", 0.3566, 0.8204, 0.9371], ["Zn", 0.4757, 0.3322, 0.6474], ["O", 0.5539, 0.6437, 0.7601], ["O", 0.7534, 0.3573, 0.6919], ["O", 0.0487, 0.3645, 0.8507], ["O", 0.1853, 0.6632, 0.7384], ["O", 0.6713, 0.8424, 0.6328], ["O", 0.9892, 0.4859, 0.6316], ["O", 0.6597, 0.842, 0.9598], ["Y", 0.5032, 0.5738, 0.8022], ["O", 0.6835, 0.5266, 0.8075], ["O", 0.1691, 0.8136, 0.6327], ["O", 0.1136, 0.9535, 0.9065], ["O", 0.0098, 0.016, 0.6357], ["Zn", 0.2974, 0.8803, 0.774], ["O", 0.1963, 0.8458, 0.962], ["Y", 0.0106, 0.8406, 0.663], ["Zn", 0.3269, 0.9923, 0.6465], ["Zn", 0.4522, 0.1521, 0.7578], ["Zn", 0.4998, 0.1449, 0.9448], ["O", 0.3635, 0.7276, 0.6891], ["O", 0.7956, 0.5563, 0.7377], ["Zn", 0.6511, 0.3782, 0.7224], ["O", 0.5106, 0.5075, 0.9567], ["O", 0.9125, 0.8337, 0.7651], ["Y", 0.3233, 0.8824, 0.712], ["Zn", 0.1506, 0.5953, 0.7783], ["Zn", 0.6813, 0.485, 0.9463], ["O", 0.7677, 0.9445, 0.74], ["O", 0.5101, 0.9937, 0.9623], ["O", 0.4589, 0.2834, 0.7302], ["O", 0.8322, 0.1728, 0.6321], ["O", 0.1223, 0.7603, 0.7937], ["O", 0.5136, 0.5097, 0.6329], ["O", 0.2643, 0.309, 0.9037], ["O", 0.3696, 0.6642, 0.9041], ["O", 0.3248, 0.6499, 0.9632], ["O", 0.8526, 0.8323, 0.691], ["Y", 0.8287, 0.0167, 0.9383], ["O", 0.9909, 0.544, 0.9611], ["Y", 0.8274, 0.5028, 0.6549], ["Zn", 0.0888, 0.3015, 0.7183], ["O", 0.266, 0.4306, 0.7331], ["Y", 0.5123, 0.6787, 0.6587], ["Y", 0.8759, 0.3676, 0.9324], ["O", 0.3675, 0.3305, 0.8131], ["Y", 0.1792, 0.1339, 0.936], ["O", 0.449, 0.0518, 0.9066], ["Y", 0.2636, 0.9341, 0.8792], ["Y", 0.6552, 0.1485, 0.6619], ["Y", 0.9695, 0.4967, 0.7201], ["Y", 0.1555, 0.5778, 0.879], ["O", 0.0694, 0.4239, 0.6856], ["Zn", 0.8292, 0.0, 0.6493], ["O", 0.1554, 0.3296, 0.6314], ["O", 0.8455, 0.1892, 0.9601], ["Zn", 0.8816, 0.997, 0.7756], ["O", 0.2281, 0.97, 0.6824], ["O", 0.5859, 0.3802, 0.8646], ["Zn", 0.8573, 0.2832, 0.7732], ["O", 0.2648, 0.7655, 0.8499], ["Zn", 0.5811, 0.1946, 0.88], ["Zn", 0.6536, 0.6913, 0.9403], ["Zn", 0.0334, 0.0062, 0.874], ["Y", 0.1799, 0.6306, 0.6592], ["Y", 0.7715, 0.5699, 0.8751], ["O", 0.8525, 0.6827, 0.6331], ["O", 0.1421, 0.1748, 0.847], ["Y", 0.6862, 0.0805, 0.728], ["O", 0.6502, 0.1953, 0.7644], ["O", 0.3516, 0.1676, 0.9611], ["Y", 0.3917, 0.6515, 0.7339], ["O", 0.8443, 0.1291, 0.7954], ["O", 0.1695, 0.3027, 0.9616], ["O", 0.2596, 0.9966, 0.7442], ["O", 0.4957, 0.0073, 0.6327], ["O", 0.1671, 0.7394, 0.9066], ["Y", 0.0121, 0.7406, 0.9369], ["Zn", 0.8995, 0.0131, 0.7064], ["Y", 0.3606, 0.3299, 0.8632], ["O", 0.5443, 0.8086, 0.8129], ["O", 0.092, 0.1104, 0.7864], ["O", 0.949, 0.0808, 0.8992], ["Y", 0.6106, 0.0245, 0.8017]]}, "definitions": "The barrier for holes is the channel's valence edge less the insulator's, and that for electrons is the insulator's conduction edge less the channel's. By our own rule, the glass's valence edge passes over one filled level for every 20 anions, which in oxides usually puts it 0.2 to 0.7 eV under the highest, and with nitrogen can put it further. Its conduction edge passes over up to as many empty levels that are spread over fewer than ten atoms.", "run_times": ["r²SCAN and HSE06 on the channel's crystal (4 atoms): 11 s on 16 vCPUs (Intel Xeon).", "melt, quench and vibrations of the glass with PET-MAD, 6 runs (117 atoms): 1,657 to 2,624 s each on 4 vCPUs (AMD EPYC).", "r²SCAN relaxation of the glass in the DFT code, 6 runs (117 atoms): 136 to 1,255 s each on 16 vCPUs (AMD EPYC, Intel Xeon).", "levels of the glass in the DFT code, once with HSE06 and twice with dielectric-dependent PBE0, 6 runs (117 atoms): 314 to 1,320 s each on 16 vCPUs (AMD EPYC, Intel Xeon).", "melt and quench of the insulator on the channel with PET-MAD, 10 runs (294 atoms): 1,247 to 6,400 s each on 16 vCPUs (AMD EPYC, Intel Xeon).", "r²SCAN relaxation of the stack in the DFT code, 10 runs (384 atoms): 388 to 863 s each on 16 vCPUs (Intel Xeon)."]}